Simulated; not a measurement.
{"formula": "Pb4Os6O19", "space_group": "I23", "property": "band gap", "method": {"name": "HSE06, without phonons or spin–orbit coupling", "program": "dft", "known_error": "In our one test on a magnet of a 4d or 5d metal HSE06's gap was about 2 eV wider than the measured one, and in 44 magnetic insulators of 3d metals it missed by 0.7 eV on average."}, "notes": ["Whether the gap is direct is judged in the zone of the magnetic cell, which is twice as large as the crystal's primitive cell and folds its bands.", "Spin–orbit coupling, which is left out, may narrow or close this gap.", "In our tests on 186 insulators with lead, it took 0.3 eV off the gap in the median, and up to 1.4.", "HSE06 with spin–orbit coupling isn't set up here for magnets.", "An atomic sphere holds only a third to three quarters of a 4d or 5d ion's spin.", "The remaining notes are on the crystal's structure and ground state.", "Without a U, r²SCAN can turn an insulating oxide or halide with moments into a metal.", "The magnetic orders were compared without spin–orbit coupling, which is strong on Os, and can change which is lowest.", "r²SCAN can give a metal moments that are too large, or that the real one lacks, and can choose the wrong order."], "caution": "Some of these results are doubtful; see the notes after them.", "structure": {"cell": {"a": 9.211}, "sites": [["Pb", "8c", 0.1486, 0.1486, 0.1486], ["Os", "12e", 0.1403, 0.5, 0], ["O", "2a", 0, 0, 0], ["O", "12d", 0.3353, 0, 0], ["O", "24f", 0.0035, 0.2898, 0.6445]], "relaxed_in": "r²SCAN", "starting_structure": "a calculated one from the Alexandria database"}, "values": {"band_gap_eV": 0.99, "gap_type": "direct", "least_direct_gap_eV": 0.99, "band_gap_with_spin_orbit_eV": null, "sizes_of_the_largest_moments_within_atomic_spheres_μB": {"Os": 0.76}}, "ground_state": {"method": "r²SCAN", "program": "dft", "energy_above_hull_meV_per_atom": 2, "band_gap_eV": 0.0, "band_gap_with_spin_orbit_eV": 0.0, "magnetic_order": "antiferromagnetic"}, "notes_on_the_results": {"notes": ["HSE06 can hold up moments and open a false gap in a compound of a 4d or 5d metal that is really a metal, as many ruthenates and molybdates are.", "The structure was relaxed as a metal's, since r²SCAN leaves it no gap.", "The remaining notes are on the crystal's structure and ground state.", "Spin–orbit coupling takes the ground state's density of states at the Fermi level from 0.12 to 0.23 per eV per atom."]}, "run_times": {"this_property": ["HSE06 single point with band energies, 5 runs (58 atoms, 2×2×2 k-mesh, spin-polarised): from 91 s (bands at 2 k-points) to 5.0 min (bands at 11 k-points) on 32 vCPUs (Intel Xeon), summing to 17 min.", "PBEsol+U single point, 6 runs (58 atoms, 4 k-points, spin-polarised): 19 to 41 s each on 4 vCPUs (Intel Xeon), summing to 2.7 min.", "PBEsol+U search for the lowest filling of the orbitals (58 atoms, 4 k-points, spin-polarised, light settings): 5.7 min on 4 vCPUs (Intel Xeon).", "Together these used 9.7 vCPU-hours."]}}